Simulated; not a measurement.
{"formula": "Sr3Au3Sn8", "space_group": "C2/m", "property": "orbital make-up of the electronic states", "method": {"name": "r²SCAN, with Löwdin's projections of the states", "program": "our DFT code", "known_error": "In our tests on 61 crystals, our DFT code and VASP agreed within 0.05 eV on a centre and 1 point on a share nine times in ten, but another choice of orbitals often changes a share by 10 to 60% of itself, and typically moves a centre by 0.1 eV, or by 0.3 for an early metal's d and 0.7 for a metal's p."}, "notes": ["Our DFT code projects the states on free atoms' orbitals, made orthogonal by Löwdin's method, and our own script averages over energy, so counts and shares are approximate.", "A shell's centre is the mean energy of the middle 80% of its filled states, over all its element's atoms, and its marks are the means around their 10% and 90% points. Its count includes its share of the bonds, so a formally empty shell has one too.", "Energies are from the Fermi level, and states are counted down to −12 eV, or −17 for Sn 5s and Sn 5p. A shell may have gaps between its marks, so its centre is a mean and needn't be a level. Weight in a distant band can pull a mark far out, and the centre too.", "Densities of states are of both spins, and are converged to about 5%, except beside narrow peaks and in dips. Those at the Fermi level are averaged over about 0.1 eV, so beside a steep edge they take in its tail.", "The rest of the states lies in shells that aren't named, such as most elements' outer s, or in no orbital, as between the atoms. Most metals' empty p shells aren't projected on, so their neighbours' counts and shares take in part of that weight.", "The empty d shell of Sr is projected on for the shares, and not for the counts.", "The d shell of Sr is wide enough to take in part of the neighbours' states, so its weight at the Fermi level can be too high.", "These states are calculated without spin–orbit coupling, which would split Au 5d and Sn 5p.", "The remaining notes are on the crystal's structure and ground state.", "r²SCAN puts grey tin, the reference for Sn, about 0.1 eV per atom too far below white tin, the metal (against the real difference in Mehl et al., arXiv:2010.07168). So a metal's formation energy can be about 0.1 eV too high for each Sn atom, as our fit to measured intermetallics also finds, with a wide scatter. That changes its energy above the hull only where elemental Sn is a competing phase."], "structure": {"cell": {"a": 16.963, "b": 5.103, "c": 10.509, "beta": 124.39}, "sites": [["Sr", "2a", 0, 0, 0], ["Sr", "4i", 0.2996, 0, 0.3184], ["Au", "2c", 0, 0, 0.5], ["Au", "4i", 0.3412, 0, 0.6834], ["Sn", "4i", 0.1411, 0, 0.4262], ["Sn", "4i", 0.1478, 0, 0.8747], ["Sn", "4i", 0.3437, 0, 0.9482], ["Sn", "4i", 0.4894, 0, 0.303]], "relaxed_in": "r²SCAN", "starting_structure": "a calculated one from the Alexandria database"}, "values": {"filled_shells": {"Au 5d": {"electrons_per_atom": 9.7, "centre_eV": -4.94, "lower_mark_eV": -5.9, "upper_mark_eV": -3.7}, "Sn 5s": {"electrons_per_atom": 1.6, "centre_eV": -7.25, "lower_mark_eV": -10.0, "upper_mark_eV": -2.2}, "Sn 5p": {"electrons_per_atom": 2.9, "centre_eV": -3.12, "lower_mark_eV": -7.3, "upper_mark_eV": -0.7}}, "states_at_the_fermi_level_per_eV_per_atom": 0.33, "mean_states_per_eV_per_atom_in_ranges_from_the_fermi_level": {"−1.5 to 0 eV": 0.39, "−0.3 to 0 eV": 0.27, "0 to 0.3 eV": 0.38, "0 to 1.5 eV": 0.47}, "shares_at_the_fermi_level_percent": {"Sn 5p": 58, "Sr 4d": 17, "Sn 5s": 11, "Au 5d": 5, "the rest": 9}, "states_at_the_fermi_level_per_eV_per_atom_of_its_element": {"Sr 4d": 0.26, "Au 5d": 0.077, "Sn 5s": 0.065, "Sn 5p": 0.33}}, "ground_state": {"method": "r²SCAN", "program": "our DFT code", "energy_above_hull_meV_per_atom": 101, "magnetic_order": "none"}, "notes_on_the_results": {"notes": ["Within 1.5 eV of the Fermi level the density of states, per eV and atom and averaged over about 0.1 eV, is highest (0.59) at the upper end of that range. Within 1.5 eV of the Fermi level it is lowest (0.25) at −0.15 eV."]}, "run_times": {"this_property": ["Our DFT code, r²SCAN single point with density of states, 2 runs (14 atoms, 8×8×8 k-mesh, 14×14×14 k-mesh for the density of states): 5.5 to 9.5 min each on 16 vCPUs (Intel Xeon).", "Of these, the runs added for the analysis of the shells (methods run: r²SCAN) used 88 vCPU-minutes.", "Of these, the runs added for the analysis of the Fermi level (methods run: r²SCAN) used 2.5 vCPU-hours.", "A calculation may also rest on runs that weren't added for it."]}}